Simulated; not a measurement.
{"formula": "CaMgSi", "space_group": "P-62m", "property": "relaxed structure and formation energy", "method": {"name": "r²SCAN", "program": "dft", "known_error": "On alloys and other crystals with few anions or none in our tests, it missed measured formation enthalpies by 0.05 eV per atom and volumes by 1.5% on average. Its competing phases and elements may have used any of our builds. Put on one zero, their energies agreed within 0.13 meV per atom in nine of ten, but about one magnetic run in fifty ended in another state."}, "notes": ["A learned potential took the relaxation's first steps, and DFT finished it. No distortion of lower symmetry was looked for, except any that an order of spins or orbitals brings, so the crystal may be unstable against one.", "The hull is built from a list of measured and predicted phases of these elements, in the same method. Most of those were relaxed by a learned potential and then loosely by DFT, which in a few left the potential's cell as it was.", "A label such as Si1 counts that element's sites, in the structure's order.", "The formation energy is relative to fcc Ca, hcp Mg and diamond Si."], "caution": "Some of these results are doubtful; see the notes after them.", "structure": {"cell": {"a": 7.273, "c": 4.456}, "sites": [["Ca", "3f", 0.4235, 0, 0], ["Mg", "3g", 0.7486, 0, 0.5], ["Si", "1a", 0, 0, 0], ["Si", "2d", "1/3", "2/3", 0.5]], "relaxed_in": "r²SCAN", "before_relaxation": {"source": "a calculated one from the Open Quantum Materials Database", "space_group": "P-62m", "cell": {"a": 7.282, "c": 4.448}, "sites": [["Ca", "3f", 0.4222, 0, 0], ["Mg", "3g", 0.7488, 0, 0.5], ["Si", "1a", 0, 0, 0], ["Si", "2d", "1/3", "2/3", 0.5]]}}, "values": {"formation_energy_eV_per_atom": -0.49, "energy_above_hull_meV_per_atom": 13, "cohesive_energy_eV_per_atom": 3.31, "band_gap_eV": 0.12, "gap_is_direct": true, "least_direct_gap_eV": 0.12, "density_g_per_cm3": 2.26, "volume_Å3_per_atom": 22.68, "magnetic_order": "none", "dimensions_of_bonding": 3, "is_polar": false, "nearest_neighbours_Å": {"Mg–Si": 2.77, "Ca–Si": 3.08}, "neighbours": {"Ca": "5 Si (1 at 3.08 and 4 at 3.11 Å), 6 Mg (2 at 3.25 and 4 at 3.49 Å) and 4 Ca at 3.76 Å", "Mg": "4 Si (2 at 2.77 and 2 at 2.88 Å), 2 Mg at 3.17 Å and 6 Ca (2 at 3.25 and 4 at 3.49 Å)", "Si1": "6 Mg at 2.88 Å and 3 Ca at 3.08 Å", "Si2": "3 Mg at 2.77 Å and 6 Ca at 3.11 Å"}, "lowest_mixture_of_other_formulas": [{"formula": "Ca3Mg4Si4", "space_group": "Immm", "share_of_atoms": 0.611, "formation_energy_eV_per_atom": -0.426, "structure_is_from": "Alexandria"}, {"formula": "Ca11Mg2Si10", "space_group": "C2/m", "share_of_atoms": 0.256, "formation_energy_eV_per_atom": -0.569, "structure_is_by_analogy": true}, {"formula": "CaMg2", "space_group": "P6_3/mmc", "share_of_atoms": 0.133, "formation_energy_eV_per_atom": -0.131, "structure_is_from": "the Materials Project"}], "energy_above_that_mixture_meV_per_atom": -66}, "measured": ["Measured on CaMgSi (Pnma): band gap 0.26 eV (photoemission).", "Measured on CaMgSi (Pnma): volume 22.68 Å³/atom (100 K, diffraction).", "Measured on CaMgSi (Pnma): volume 22.93 Å³/atom (296 K, diffraction)."], "notes_on_the_results": {"notes": ["With a gap as narrow as this crystal's, r²SCAN can put the wrong valley lowest, as it does in Ge.", "The crystal lies 13 meV per atom above another structure of this formula, a measured one (COD 4000954) in space group Pnma. That structure has a formation energy of −0.503 eV per atom and 22.8 Å³ per atom, and is listed with 12 atoms in its primitive cell. On its own mesh of k-points, that structure's gap is 0.1 eV in r²SCAN (a full calculation, which looks between those k-points, may find it up to 1 eV narrower, or closed).", "No moments survive from a start with parallel spins.", "The band gap is direct, at Γ.", "In r²SCAN, a gap as narrow as this crystal's is often half the real one, or less."]}, "run_times": {"relaxation_and_ground_state": ["The learned potential PET-MAD, first guess at the structure, which DFT may not use (9 atoms): 12 s on 4 vCPUs (AMD EPYC).", "r²SCAN single point, 4 runs (9 atoms): from 7 s (96 k-points, light settings) to 10 s (96 k-points, spin-polarised, light settings) on 4 vCPUs (AMD EPYC), summing to 35 s.", "r²SCAN relaxation (9 atoms, 112 k-points, 5 steps): 14 s on 4 vCPUs (AMD EPYC).", "r²SCAN single point with band energies, 3 runs (9 atoms, 175 k-points): from 8 s (bands at 3 k-points) to 20 s (bands at 78 k-points) on 4 vCPUs (AMD EPYC), summing to 37 s.", "Together these used 6.5 vCPU-minutes."]}}